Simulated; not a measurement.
{"formula": "La3Rh2Ga4", "space_group": "C2/m", "property": "plasma frequency and Fermi velocity", "method": {"name": "r²SCAN", "program": "The DFT code and BoltzTraP2 26.3.1", "known_error": "In our tests on 28 metals, its plasma frequencies missed the measured ones by 13% in the median and were mostly too high, most of all in the magnets Fe and FeSn, at 1.7 and 2.6 times the measured."}, "notes": ["BoltzTraP2 interpolated the bands from 2108 irreducible k-points. The sums over the Fermi surface are at 300 K, without spin–orbit coupling. The plasma frequency is Drude's, unscreened. All electrons are taken to have one mean free path λ, which isn't calculated. Correlations that make electrons heavier are left out."], "values": {"plasma_frequency_eV": 2.62, "rms_fermi_velocity_1e5_m_per_s": 2.84, "resistivity_times_mean_free_path_1e-16_ohm_m2": 22.2, "lowest_plasma_frequency_eV": 2.31, "highest_plasma_frequency_eV": 2.85, "resistivity_times_mean_free_path_along_best_axis_1e-16_ohm_m2": 19.9, "resistivity_times_mean_free_path_along_worst_axis_1e-16_ohm_m2": 27.2}, "structure": {"cell": {"a": 10.696, "b": 4.578, "c": 8.422, "beta": 102.31}, "sites": [["La", "2a", 0, 0, 0], ["La", "4i", 0.3879, 0, 0.3002], ["Rh", "4i", 0.3102, 0, 0.6283], ["Ga", "4i", 0.1077, 0, 0.4108], ["Ga", "4i", 0.2827, 0, 0.9163]], "relaxed_in": "r²SCAN", "starting_structure": "a calculated one from the Alexandria database"}, "ground_state": {"method": "r²SCAN", "program": "dft", "energy_above_hull_meV_per_atom": 72, "magnetic_order": "none"}, "notes_on_the_results": {"notes": ["The plasma frequency is 2.85 eV at 8° from [10−1], 2.67 at 22° from [101] and 2.31 along b, with a root mean square of 2.62. On their own k-mesh, these sums have 0.73 states per eV and atom at the Fermi level.", "The resistivity times λ is 19.9 × 10⁻¹⁶ Ω m² at 20° from c, 20.8 at 20° from the normal to the bc plane and 27.2 along b, with a harmonic mean of 22.2."]}, "run_times": {"this_property": ["r²SCAN single point with band energies, 8 runs (9 atoms, 240 k-points): from 6 s (bands at 113 k-points) to 83 s (bands at 757 k-points) on 16 vCPUs, summing to 3.9 min.", "BoltzTraP2, band interpolation and Boltzmann transport, 4 runs (9 atoms, 5 bands): from 2 s (113 irreducible k-points) to 20 s (2,108 irreducible k-points) on 4 vCPUs (AMD EPYC), summing to 28 s.", "Together these used 65 vCPU-minutes."]}}